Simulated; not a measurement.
{"formula": "YbRh2", "space_group": "Fd-3m", "property": "optical response and colour of a metal", "method": {"name": "r²SCAN", "program": "our DFT code", "known_error": "In our tests on 21 metals, its reflectance near 633 nm missed the measured one by 4 percentage points in the median, but by 19 to 28 in copper, TiN and AuAl₂, and in an earlier test by 38 in VN."}, "notes": ["The spectrum is that of independent particles, without local fields or spin–orbit coupling. The free electrons' damping isn't calculated, but taken as 0.1 eV. The transitions between bands are smeared by 0.1 eV, and their lifetimes, which would smooth peaks and dips, are left out.", "A reflectance is a flat surface's at normal incidence, and the colour is that of its mirror reflection in daylight. They and ε are means over polarisations. The film is free-standing and has that mean ε, and the sunlight is AM1.5G. The sphere is far smaller than the wavelength, and a value for a range is a mean over photon energy.", "The lowest plasmon is taken as the first energy at which ε₁ rises through zero with an ε₂ under 2, or under 5 if that zero is sharp. The strongest peak of energy loss can lie far higher. Over 8 eV ε₁ often grazes zero, so the plasmon can be many eV wide, and another zero could have counted. Its energy hasn't been tested against measurement.", "The remaining notes are on the crystal's structure and ground state.", "r²SCAN binds trivalent Yb too weakly, by about 0.6 eV for each Yb atom beyond its usual error, and divalent YbCl₂ by 0.4, in our tests against measurement. It also puts Yb's filled 4f levels too high, which narrows the gap of a compound of divalent Yb or closes it.", "r²SCAN can give a metal moments that are too large, or that the real one lacks, and can choose the wrong order."], "caution": "Some of these results are doubtful; see the notes after them.", "structure": {"origin_choice": 2, "cell": {"a": 7.462}, "sites": [["Yb", "8a", 0.125, 0.125, 0.125], ["Rh", "16d", 0.5, 0.5, 0.5]], "relaxed_in": "r²SCAN", "starting_structure": "a measured one from the Crystallography Open Database"}, "values": {"unscreened_plasma_energy_of_free_electrons_eV": 3.5, "least_unscreened_plasma_energy_over_polarisations_eV": 3.29, "polarisation_of_plasmon_and_onset": "in the direction in which the crystal conducts best", "lowest_plasmon_eV": 9.7, "interband_onset_eV": null, "reflectance_percent": {"450 nm": 57, "550 nm": 69, "633 nm": 74, "650 nm": 74}, "permittivity_at_633_nm": {"ε1": -19, "ε2": 23}, "interband_ε2": {"0.5 eV": 62, "0.75 eV": 59, "1 eV": 55, "1.25 eV": 53, "1.5 eV": 46, "2 eV": 21, "3 eV": 12, "5 eV": 5.7}, "plasmonic_quality_−ε1/ε2_at_633_nm": 0.83, "colour_CIELAB": {"L*": 86, "a*": 0, "b*": 10, "C*": 10}, "sunlight_absorbed_by_an_opaque_piece_percent": 31, "daylight_through_a_10_nm_film_percent": 22, "absorption_of_a_small_sphere_in_water_um2_per_um3": {"400 to 700 nm": 16, "700 to 1350 nm": 2.9}, "mean_interband_ε2_from_800_to_2500_nm": 54}, "ground_state": {"method": "r²SCAN", "program": "our DFT code", "energy_above_hull_meV_per_atom": 0, "magnetic_order": "antiferromagnetic"}, "repeats": [{"of": "a metal's optical spectrum", "report": ["Where the record gives no value, any figure that this repeat has for it isn't a value either.", "Optical spectrum by independent particles, in VASP with r²SCAN, on the structure that r²SCAN relaxed in our DFT code, without local fields or spin–orbit coupling. It takes from our DFT code what the highest bands add to ε₁. The free electrons' damping isn't calculated, but taken as 0.1 eV. VASP smears the transitions by 0.25 eV, against 0.1 in our DFT code, so more of the lowest ones' absorption can show at 0.5 eV.", "The free electrons' plasma energy is 3.70 eV (3.8 at 45° from c, 3.7 at 45° from b and 3.6 along a). With the other transitions, the lowest plasmon lies at 9.69 eV, where the mean ε₁ rises through zero and ε₂, with the free electrons' part, is 1.5.", "The transitions between bands give a mean ε₂ of 123 at 0.5 eV, 55 at 1 eV, 24 at 2 eV, 12 at 3 eV and 5.9 at 5 eV. Up to 8 eV, it has a peak of 4.5 at 7.3 eV. It is already over 1 at 0.3 eV, the lowest energy that is looked at, so no onset is given. A clear window, in which it stays under 1 just above the plasmon, is looked for only where the plasmon lies under 5 eV.", "At 633 nm (1.96 eV) the mean ε is −18 + 26i, so that −ε₁/ε₂ is 0.71, and a flat surface reflects 73%, as a mean over polarisations.", "It reflects 57% at 450 nm, 70% at 550 nm and 72% at 650 nm, with a dip to 51% at 403 nm. In daylight that is a lightness L* of 87, with a* = −2 (red is positive and green negative) and b* = 11 (yellow is positive and blue negative), for a chroma of 11.", "An opaque piece absorbs 31% of sunlight (AM1.5G), and a free film 10 nm thick would pass 21% of daylight.", "A sphere of it in water, far smaller than the wavelength, has a cross-section for absorption, in μm² for each μm³, of 16 from 400 to 700 nm and 3.1 from 700 to 1350 nm, as means over photon energy. It has no strong, clear peak between 0.5 and 5 eV, but rises to 91 by 5 eV. The sphere's plasmon needs ε₁ near −3.5 and a small ε₂.", "From 800 to 2500 nm the transitions between bands give a mean ε₂ of 61. Within that range their ε₂ is 123 at 0.5 eV, 72 at 0.75 eV, 55 at 1 eV, 46 at 1.25 eV and 41 at 1.5 eV.", "These values are from the mean of the spectra on several k-meshes, whose plasma energies are 3.6, 3.7 and 3.8 eV."]}], "notes_on_the_results": {"notes": ["The free electrons' plasma energy is 3.50 eV (3.7 at 45° from b, 3.6 at 45° from c and 3.3 along a). The plasmon is given for light polarised in the direction in which the crystal conducts best. With the transitions between bands, the lowest plasmon lies at 9.70 eV, where that polarisation's ε₁ rises through zero and ε₂, with the free electrons' part, is 1.4.", "Up to 8 eV, the mean ε₂ of the transitions between bands has a local peak of 4.6 at 7.2 eV. For light polarised in the direction in which the crystal conducts best, the ε₂ of the transitions between bands is already over 1 at 0.3 eV, the lowest energy that is looked at, so no onset is given. A clear window, in which it stays under 1 just above the plasmon, is looked for only where the plasmon lies under 5 eV.", "The absorption of a small sphere of it in water has no strong, clear peak between 0.5 and 5 eV, but rises to 93 μm² per μm³ by 5 eV. The sphere's plasmon needs ε₁ near −3.5 and a small ε₂.", "These are the figures of the magnetic order that is given, and can change much with that order. The plasma energy and colour can be far off if the moments are false. Correlation, which makes the electrons of a narrow f band heavier, is left out, so the real plasma energies are probably lower. Its magnetic order, with its orbitals, has less symmetry than the structure, and so adds to any difference between polarisations. Domains, or warmth, would average that part out. r²SCAN misplaces the f levels of Yb, so the transitions from or to them are unreliable."]}, "run_times": {"this_property": ["Our DFT code, r²SCAN single point with independent-particle optics (12 atoms, 490 k-points, 122 empty bands, spin-polarised): 2.9 h on 16 vCPUs (AMD EPYC)."]}}